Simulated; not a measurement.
{"formula": "BaCaNiF6", "space_group": "P-31c", "property": "lattice thermal conductivity", "of": {"temperature_K": 300}, "method": {"name": "harmonic phonons by finite displacements in r²SCAN+U", "program": "Our DFT code for the forces and phonopy 4.13 for the interpolation, with our own scripts for the force constants and sums", "known_error": "In our tests of r²SCAN, 11 of 136 crystals with a measured structure had an imaginary mode, and in 7 crystals whose lowest mode was at 20i to 73i cm⁻¹, VASP's lay within 9 cm⁻¹ of it."}, "notes": ["The remaining notes are on the crystal's structure and ground state.", "In our tests on five chlorides and bromides, the gap in r²SCAN with a U was up to 1.5 eV too narrow. We have tested no fluoride, whose gap may be several eV too narrow.", "r²SCAN+U can choose the wrong magnetic order, or give one to a crystal that really has none."], "caution": "Some of these results are doubtful; see the notes after them.", "values": {"conductivity_W_per_m_K": null}, "structure": {"cell": {"a": 5.627, "c": 11.03}, "sites": [["Ba", "2b", 0, 0, 0], ["Ca", "2c", "1/3", "2/3", 0.25], ["Ni", "2d", "2/3", "1/3", 0.25], ["F", "12i", 0.03, 0.3807, 0.6457]], "relaxed_in": "r²SCAN+U (U = 2.4 eV on Ni)", "starting_structure": "a calculated one from the Alexandria database"}, "ground_state": {"method": "r²SCAN+U", "program": "our DFT code", "energy_above_hull_meV_per_atom": 75, "magnetic_order": "ferromagnetic", "kind_of_order_is_decided_in_this_method": false}, "notes_on_the_results": {"notes": ["No conductivity was calculated, since the Boltzmann equation needs every phonon to be real.", "There are imaginary modes at 1 of the 4 wavevectors that were calculated. The lowest calculated mode is 29i cm⁻¹ at M. It has 50% of its kinetic energy on Ba and 36% on F, and moves the atoms mostly perpendicular to c. So the crystal would distort at 0 K, unless zero-point motion prevents it. Heat can make such a structure stable, which harmonic phonons can't show.", "The remaining notes are on the crystal's structure and ground state.", "The magnetic order is undecided, since the lowest states are too close to rank with confidence."]}, "run_times": {"this_property": ["Our DFT code, r²SCAN+U single point (18 atoms, 32 k-points, spin-polarised): 25 s on 4 vCPUs (AMD EPYC).", "Our DFT code, r²SCAN+U single point, 47 runs (spin-polarised): from 12 s (18 atoms, 32 k-points) to 38 s (36 atoms, 16 k-points) on 16 vCPUs (AMD EPYC), summing to 20 min.", "Our DFT code, PBEsol+U single point, 2 runs (18 atoms, spin-polarised): 11 s (32 k-points) and 24 s (196 k-points) on 4 vCPUs (AMD EPYC).", "Our DFT code, PBEsol+U relaxation (18 atoms, 32 k-points, spin-polarised, 5 steps): 17 s on 4 vCPUs (Intel Xeon).", "Our DFT code, PBEsol+U single point with band energies, 2 runs (18 atoms, 196 k-points, spin-polarised): 19 s (bands at 37 k-points) and 19 s (bands at 27 k-points) on 16 vCPUs (AMD EPYC).", "Our DFT code, PBEsol+U DFPT permittivity and Born charges with their ground state (18 atoms, 48 k-points, further k-points of its own for the field's response, spin-polarised): 29 s on 16 vCPUs (AMD EPYC).", "phonopy, phonon spectrum and thermal properties from given force constants (18 atoms): 4 s on 4 vCPUs (AMD EPYC).", "phonopy, phonon density of states from given force constants (18 atoms): 3 s on 4 vCPUs (AMD EPYC).", "Together these used 5.7 vCPU-hours."]}}